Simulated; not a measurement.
{"material": "amorphous Zr₁O₁.₇₁N₀.₁₉ on 4H-SiC", "family": "amorphous insulators on GaN and silicon carbide", "design": {"channel": "4H-SiC", "host": "Zr", "guest": null, "share": 0.4, "nitrogen": 0.1}, "what": "one periodic stack of amorphous Zr₁O₁.₇₁N₀.₁₉ and 4H-SiC(0001), with two interfaces", "formula": "Zr33C120H24N8O66Si120", "method": "Quenched from the melt with the learned potential PET-MAD, and partly relaxed in r²SCAN with the channel's inner planes held. The barriers use this stack's line-up, HSE06 edges for the channel, and dielectric-dependent PBE0 edges for the vibrating glass. The channel is two mirrored halves, whose backs are capped with hydrogen and face each other across a gap.", "check_against_measurements": {"summary": "Barriers for holes were compared with 18 photoemission values from three groups, mostly of simple oxides on GaN. A change of insulator within one group's values was 0.63 eV off, against 1.03 eV for predicting no change, but among the metal oxides alone it was hardly better than predicting no change. Barriers for electrons failed the same check (1.6 eV off, no better than no change), and oxynitrides, the interface's own dipole and the other properties are unchecked.", "properties": {"barrier for holes": {"bar": "missed, with an error in a change of 0.63 eV, where 0.5 was allowed and predicting no change gives 1.03", "least_change_taken_as_resolved": "0.65 eV"}}, "failed": {"barrier for electrons": "an error in a change of 1.63 eV, against a bar of 0.50 and 1.60 for predicting no change"}}, "caveats": ["The hybrid's gaps of these glasses can miss those of real films by about 2 eV either way. Silica's is 9.9 eV against a measured 8.9 (Afanas'ev and Stesmans, 2000), and MgO's barriers on GaN are 2.3 eV for holes and 0.1 for electrons, against a measured 1.2 and 2.8 (Supardan and colleagues, 2019)."], "caution": "Some of these results are doubtful; see the notes after them.", "quench_ps": 13.8, "barriers_ev": {"electrons": -0.18, "holes": 1.782}, "r2scan_gap_at_one_k_point_ev": 2.396, "largest_force_left_ev_angstrom": 0.074, "structure_from_learned_potential": {"lattice_angstrom": [[9.228, 5.328, 0.0], [-9.228, 5.328, 0.0], [0.0, 0.0, 44.069]], "sites_fractional": [["Si", 0.0029, 0.5001, 0.6222], ["Si", 0.169, 0.8364, 0.6226], ["Si", 0.0011, 0.0012, 0.621], ["Si", 0.1692, 0.3379, 0.6217], ["Si", 0.3324, 0.6698, 0.621], ["Si", 0.3402, 0.1699, 0.6215], ["Si", 0.5032, 0.5038, 0.6231], ["Si", 0.6652, 0.8327, 0.6218], ["Si", 0.5051, 0.0082, 0.6247], ["Si", 0.6694, 0.3382, 0.6225], ["Si", 0.8414, 0.6731, 0.6214], ["Si", 0.8375, 0.1697, 0.623], ["C", 0.166, 0.6691, 0.6075], ["C", 0.3371, 0.0024, 0.6085], ["C", 0.1711, 0.1702, 0.6083], ["C", 0.336, 0.5029, 0.6078], ["C", 0.5012, 0.8385, 0.6083], ["C", 0.5032, 0.3371, 0.6079], ["C", 0.6706, 0.6692, 0.6079], ["C", 0.8334, 0.0007, 0.608], ["C", 0.6711, 0.1719, 0.6087], ["C", 0.8362, 0.5024, 0.6082], ["C", 0.0048, 0.8376, 0.6071], ["C", 0.0023, 0.3339, 0.6075], ["Si", 0.1662, 0.667, 0.5648], ["Si", 0.3342, 0.0002, 0.5652], ["Si", 0.1677, 0.1675, 0.565], ["Si", 0.3338, 0.5003, 0.5649], ["Si", 0.5002, 0.8347, 0.5652], ["Si", 0.5006, 0.3339, 0.5649], ["Si", 0.6671, 0.6671, 0.565], ["Si", 0.8329, 0.9999, 0.565], ["Si", 0.6672, 0.1674, 0.5654], ["Si", 0.8336, 0.5, 0.565], ["Si", 0.0007, 0.8339, 0.5645], ["Si", 0.0001, 0.3332, 0.5648], ["C", 0.1667, 0.5, 0.5506], ["C", 0.3333, 0.8333, 0.5506], ["C", 0.1667, 1.0, 0.5506], ["C", 0.3333, 0.3333, 0.5506], ["C", 0.5, 0.6667, 0.5506], ["C", 0.5, 0.1667, 0.5506], ["C", 0.6667, 0.5, 0.5506], ["C", 0.8333, 0.8333, 0.5506], ["C", 0.6667, 1.0, 0.5506], ["C", 0.8333, 0.3333, 0.5506], ["C", 0.0, 0.6667, 0.5506], ["C", 0.0, 0.1667, 0.5506], ["Si", 0.1667, 0.5, 0.5076], ["Si", 0.3333, 0.8333, 0.5076], ["Si", 0.1667, 1.0, 0.5076], ["Si", 0.3333, 0.3333, 0.5076], ["Si", 0.5, 0.6667, 0.5076], ["Si", 0.5, 0.1667, 0.5076], ["Si", 0.6667, 0.5, 0.5076], ["Si", 0.8333, 0.8333, 0.5076], ["Si", 0.6667, 1.0, 0.5076], ["Si", 0.8333, 0.3333, 0.5076], ["Si", 0.0, 0.6667, 0.5076], ["Si", 0.0, 0.1667, 0.5076], ["C", 0.1667, 0.6667, 0.4933], ["C", 0.3333, 0.0, 0.4933], ["C", 0.1667, 0.1667, 0.4933], ["C", 0.3333, 0.5, 0.4933], ["C", 0.5, 0.8333, 0.4933], ["C", 0.5, 0.3333, 0.4933], ["C", 0.6667, 0.6667, 0.4933], ["C", 0.8333, 0.0, 0.4933], ["C", 0.6667, 0.1667, 0.4933], ["C", 0.8333, 0.5, 0.4933], ["C", 0.0, 0.8333, 0.4933], ["C", 0.0, 0.3333, 0.4933], ["Si", 0.1667, 0.6667, 0.4504], ["Si", 0.3333, 0.0, 0.4504], ["Si", 0.1667, 0.1667, 0.4504], ["Si", 0.3333, 0.5, 0.4504], ["Si", 0.5, 0.8333, 0.4504], ["Si", 0.5, 0.3333, 0.4504], ["Si", 0.6667, 0.6667, 0.4504], ["Si", 0.8333, 0.0, 0.4504], ["Si", 0.6667, 0.1667, 0.4504], ["Si", 0.8333, 0.5, 0.4504], ["Si", 0.0, 0.8333, 0.4504], ["Si", 0.0, 0.3333, 0.4504], ["C", 1.0, 0.5, 0.4363], ["C", 0.1667, 0.8333, 0.4363], ["C", 0.0, 0.0, 0.4363], ["C", 0.1667, 0.3333, 0.4363], ["C", 0.3333, 0.6667, 0.4363], ["C", 0.3333, 0.1667, 0.4363], ["C", 0.5, 0.5, 0.4363], ["C", 0.6667, 0.8333, 0.4363], ["C", 0.5, 1.0, 0.4363], ["C", 0.6667, 0.3333, 0.4363], ["C", 0.8333, 0.6667, 0.4363], ["C", 0.8333, 0.1667, 0.4363], ["Si", 1.0, 0.5, 0.3933], ["Si", 0.1667, 0.8333, 0.3933], ["Si", 0.0, 0.0, 0.3933], ["Si", 0.1667, 0.3333, 0.3933], ["Si", 0.3333, 0.6667, 0.3933], ["Si", 0.3333, 0.1667, 0.3933], ["Si", 0.5, 0.5, 0.3933], ["Si", 0.6667, 0.8333, 0.3933], ["Si", 0.5, 1.0, 0.3933], ["Si", 0.6667, 0.3333, 0.3933], ["Si", 0.8333, 0.6667, 0.3933], ["Si", 0.8333, 0.1667, 0.3933], ["C", 0.1667, 0.6667, 0.379], ["C", 0.3333, 0.0, 0.379], ["C", 0.1667, 0.1667, 0.379], ["C", 0.3333, 0.5, 0.379], ["C", 0.5, 0.8333, 0.379], ["C", 0.5, 0.3333, 0.379], ["C", 0.6667, 0.6667, 0.379], ["C", 0.8333, 0.0, 0.379], ["C", 0.6667, 0.1667, 0.379], ["C", 0.8333, 0.5, 0.379], ["C", 0.0, 0.8333, 0.379], ["C", 0.0, 0.3333, 0.379], ["H", 0.1667, 0.6667, 0.3547], ["H", 0.3333, 0.0, 0.3547], ["H", 0.1667, 0.1667, 0.3547], ["H", 0.3333, 0.5, 0.3547], ["H", 0.5, 0.8333, 0.3547], ["H", 0.5, 0.3333, 0.3547], ["H", 0.6667, 0.6667, 0.3547], ["H", 0.8333, 0.0, 0.3547], ["H", 0.6667, 0.1667, 0.3547], ["H", 0.8333, 0.5, 0.3547], ["H", 0.0, 0.8333, 0.3547], ["H", 0.0, 0.3333, 0.3547], ["Si", 0.9973, 0.5025, 0.9999], ["Si", 0.1636, 0.835, 0.0013], ["Si", 0.0001, 0.0059, 0.9983], ["Si", 0.1689, 0.3366, 0.9984], ["Si", 0.3319, 0.67, 0.9996], ["Si", 0.3297, 0.1638, 0.9989], ["Si", 0.4986, 0.501, 0.0004], ["Si", 0.6655, 0.833, 0.9991], ["Si", 0.4956, 0.0013, 0.9985], ["Si", 0.6637, 0.3326, 0.0002], ["Si", 0.8319, 0.6716, 0.0028], ["Si", 0.8312, 0.1694, 1.0], ["C", 0.1648, 0.6683, 0.0144], ["C", 0.3313, 0.0004, 0.0144], ["C", 0.1668, 0.1694, 0.0136], ["C", 0.3327, 0.5028, 0.0139], ["C", 0.4999, 0.8361, 0.0128], ["C", 0.4963, 0.332, 0.0134], ["C", 0.6637, 0.6681, 0.015], ["C", 0.8316, 0.0013, 0.0133], ["C", 0.6636, 0.166, 0.0141], ["C", 0.8308, 0.5016, 0.0145], ["C", 0.9995, 0.8387, 0.0146], ["C", 0.0002, 0.3354, 0.0133], ["Si", 0.1664, 0.6667, 0.0572], ["Si", 0.3332, 0.0004, 0.0571], ["Si", 0.1668, 0.1672, 0.0566], ["Si", 0.333, 0.5003, 0.0569], ["Si", 0.5002, 0.834, 0.0565], ["Si", 0.4989, 0.3327, 0.0568], ["Si", 0.6658, 0.6671, 0.0576], ["Si", 0.8331, 0.0002, 0.0566], ["Si", 0.6659, 0.166, 0.0569], ["Si", 0.8329, 0.4999, 0.0573], ["Si", 0.0003, 0.835, 0.0574], ["Si", 0.0003, 0.3336, 0.0567], ["C", 0.1667, 0.5, 0.0713], ["C", 0.3333, 0.8333, 0.0713], ["C", 0.1667, 1.0, 0.0713], ["C", 0.3333, 0.3333, 0.0713], ["C", 0.5, 0.6667, 0.0713], ["C", 0.5, 0.1667, 0.0713], ["C", 0.6667, 0.5, 0.0713], ["C", 0.8333, 0.8333, 0.0713], ["C", 0.6667, 1.0, 0.0713], ["C", 0.8333, 0.3333, 0.0713], ["C", 0.0, 0.6667, 0.0713], ["C", 0.0, 0.1667, 0.0713], ["Si", 0.1667, 0.5, 0.1143], ["Si", 0.3333, 0.8333, 0.1143], ["Si", 0.1667, 1.0, 0.1143], ["Si", 0.3333, 0.3333, 0.1143], ["Si", 0.5, 0.6667, 0.1143], ["Si", 0.5, 0.1667, 0.1143], ["Si", 0.6667, 0.5, 0.1143], ["Si", 0.8333, 0.8333, 0.1143], ["Si", 0.6667, 1.0, 0.1143], ["Si", 0.8333, 0.3333, 0.1143], ["Si", 0.0, 0.6667, 0.1143], ["Si", 0.0, 0.1667, 0.1143], ["C", 0.1667, 0.6667, 0.1286], ["C", 0.3333, 0.0, 0.1286], ["C", 0.1667, 0.1667, 0.1286], ["C", 0.3333, 0.5, 0.1286], ["C", 0.5, 0.8333, 0.1286], ["C", 0.5, 0.3333, 0.1286], ["C", 0.6667, 0.6667, 0.1286], ["C", 0.8333, 0.0, 0.1286], ["C", 0.6667, 0.1667, 0.1286], ["C", 0.8333, 0.5, 0.1286], ["C", 0.0, 0.8333, 0.1286], ["C", 0.0, 0.3333, 0.1286], ["Si", 0.1667, 0.6667, 0.1714], ["Si", 0.3333, 0.0, 0.1714], ["Si", 0.1667, 0.1667, 0.1714], ["Si", 0.3333, 0.5, 0.1714], ["Si", 0.5, 0.8333, 0.1714], ["Si", 0.5, 0.3333, 0.1714], ["Si", 0.6667, 0.6667, 0.1714], ["Si", 0.8333, 0.0, 0.1714], ["Si", 0.6667, 0.1667, 0.1714], ["Si", 0.8333, 0.5, 0.1714], ["Si", 0.0, 0.8333, 0.1714], ["Si", 0.0, 0.3333, 0.1714], ["C", 1.0, 0.5, 0.1856], ["C", 0.1667, 0.8333, 0.1856], ["C", 0.0, 0.0, 0.1856], ["C", 0.1667, 0.3333, 0.1856], ["C", 0.3333, 0.6667, 0.1856], ["C", 0.3333, 0.1667, 0.1856], ["C", 0.5, 0.5, 0.1856], ["C", 0.6667, 0.8333, 0.1856], ["C", 0.5, 1.0, 0.1856], ["C", 0.6667, 0.3333, 0.1856], ["C", 0.8333, 0.6667, 0.1856], ["C", 0.8333, 0.1667, 0.1856], ["Si", 1.0, 0.5, 0.2285], ["Si", 0.1667, 0.8333, 0.2285], ["Si", 0.0, 0.0, 0.2285], ["Si", 0.1667, 0.3333, 0.2285], ["Si", 0.3333, 0.6667, 0.2285], ["Si", 0.3333, 0.1667, 0.2285], ["Si", 0.5, 0.5, 0.2285], ["Si", 0.6667, 0.8333, 0.2285], ["Si", 0.5, 1.0, 0.2285], ["Si", 0.6667, 0.3333, 0.2285], ["Si", 0.8333, 0.6667, 0.2285], ["Si", 0.8333, 0.1667, 0.2285], ["C", 0.1667, 0.6667, 0.2429], ["C", 0.3333, 0.0, 0.2429], ["C", 0.1667, 0.1667, 0.2429], ["C", 0.3333, 0.5, 0.2429], ["C", 0.5, 0.8333, 0.2429], ["C", 0.5, 0.3333, 0.2429], ["C", 0.6667, 0.6667, 0.2429], ["C", 0.8333, 0.0, 0.2429], ["C", 0.6667, 0.1667, 0.2429], ["C", 0.8333, 0.5, 0.2429], ["C", 0.0, 0.8333, 0.2429], ["C", 0.0, 0.3333, 0.2429], ["H", 0.1667, 0.6667, 0.2671], ["H", 0.3333, 0.0, 0.2671], ["H", 0.1667, 0.1667, 0.2671], ["H", 0.3333, 0.5, 0.2671], ["H", 0.5, 0.8333, 0.2671], ["H", 0.5, 0.3333, 0.2671], ["H", 0.6667, 0.6667, 0.2671], ["H", 0.8333, 0.0, 0.2671], ["H", 0.6667, 0.1667, 0.2671], ["H", 0.8333, 0.5, 0.2671], ["H", 0.0, 0.8333, 0.2671], ["H", 0.0, 0.3333, 0.2671], ["O", 0.8395, 0.1612, 0.6602], ["O", 0.5521, 0.552, 0.8938], ["O", 0.6601, 0.6439, 0.772], ["Zr", 0.677, 0.9988, 0.6856], ["O", 0.2323, 0.3034, 0.8745], ["O", 0.859, 0.6798, 0.6586], ["O", 0.9764, 0.9564, 0.7705], ["O", 0.1537, 0.833, 0.9634], ["O", 0.8777, 0.7059, 0.7239], ["O", 0.3992, 0.7261, 0.7793], ["O", 0.5494, 0.3601, 0.7866], ["Zr", 0.0954, 0.8014, 0.7019], ["O", 0.7651, 0.2717, 0.7814], ["N", 0.5147, 0.5145, 0.6619], ["Zr", 0.231, 0.7085, 0.8716], ["O", 0.6212, 0.2424, 0.8924], ["Zr", 0.9187, 0.4256, 0.8145], ["Zr", 0.2659, 0.1472, 0.8543], ["O", 0.3483, 0.174, 0.6599], ["O", 0.3068, 0.3747, 0.7639], ["O", 0.2678, 0.5325, 0.7156], ["O", 0.9001, 0.325, 0.7243], ["Zr", 0.5749, 0.0305, 0.8733], ["O", 0.0253, 0.0017, 0.8543], ["Zr", 0.6961, 0.5474, 0.6856], ["Zr", 0.0745, 0.4227, 0.6951], ["N", 0.6691, 0.3978, 0.7216], ["O", 0.6347, 0.0597, 0.8277], ["O", 0.948, 0.2457, 0.8343], ["Zr", 0.1736, 0.5074, 0.9374], ["N", 0.9947, 0.5084, 0.9605], ["O", 0.7221, 0.3804, 0.8345], ["Zr", 0.2509, 0.5139, 0.7826], ["O", 0.044, 0.5361, 0.8508], ["O", 0.6648, 0.3225, 0.9636], ["Zr", 0.8721, 0.4911, 0.7441], ["O", 0.4447, 0.0382, 0.7768], ["O", 0.7958, 0.89, 0.8183], ["Zr", 0.9835, 0.08, 0.8124], ["O", 0.9971, 0.1546, 0.9056], ["Zr", 0.9694, 0.656, 0.9364], ["O", 0.4194, 0.0937, 0.8457], ["Zr", 0.7707, 0.296, 0.9295], ["O", 0.5447, 0.6379, 0.8263], ["Zr", 0.1635, 0.1727, 0.9328], ["O", 0.8111, 0.8265, 0.91], ["Zr", 0.5529, 0.1798, 0.8074], ["O", 0.0575, 0.4961, 0.7779], ["O", 0.166, 0.8391, 0.6597], ["Zr", 0.6583, 0.4375, 0.8765], ["O", 0.3211, 0.6688, 0.9625], ["O", 0.8151, 0.993, 0.7217], ["Zr", 0.3112, 0.963, 0.9322], ["O", 0.5123, 0.5108, 0.9633], ["O", 0.7812, 0.6403, 0.8517], ["Zr", 0.6617, 0.6325, 0.9337], ["O", 0.0382, 0.593, 0.7147], ["O", 0.3236, 0.6628, 0.6577], ["O", 0.6659, 0.9457, 0.7722], ["O", 0.5885, 0.6059, 0.7177], ["Zr", 0.5228, 0.1932, 0.6927], ["Zr", 0.8174, 0.8395, 0.8636], ["Zr", 0.8079, 0.147, 0.752], ["O", 0.3155, 0.1428, 0.9612], ["O", 0.661, 0.3492, 0.6608], ["O", 0.009, 0.0063, 0.6582], ["O", 0.007, 0.4867, 0.6587], ["O", 0.3679, 0.2343, 0.7208], ["O", 0.2762, 0.8666, 0.7249], ["Zr", 0.5762, 0.8445, 0.815], ["O", 0.9719, 0.3935, 0.9079], ["Zr", 0.8258, 0.0064, 0.9334], ["O", 0.1024, 0.2405, 0.716], ["Zr", 0.0609, 0.3429, 0.8731], ["N", 0.524, 0.0379, 0.6635], ["O", 0.6123, 0.0955, 0.7225], ["Zr", 0.1686, 0.1556, 0.6823], ["N", 0.2573, 0.5519, 0.891], ["O", 0.4739, 0.9992, 0.9613], ["O", 0.8233, 0.1697, 0.9623], ["O", 0.718, 0.091, 0.9093], ["Zr", 0.6777, 0.549, 0.8099], ["Zr", 0.4423, 0.6352, 0.6888], ["O", 0.4696, 0.3695, 0.8483], ["O", 0.1121, 0.9989, 0.7159], ["Zr", 0.4464, 0.8929, 0.7473], ["Zr", 0.7993, 0.8209, 0.7464], ["O", 0.1314, 0.7611, 0.9063], ["O", 0.1642, 0.3329, 0.6599], ["N", 0.0024, 0.0234, 0.9591], ["O", 0.398, 0.904, 0.8974], ["O", 0.8353, 0.6872, 0.9654], ["O", 0.003, 0.2041, 0.7736], ["O", 0.6501, 0.8275, 0.6595], ["O", 0.5243, 0.8214, 0.7128], ["N", 0.1843, 0.3471, 0.9589], ["Zr", 0.5096, 0.4232, 0.7454], ["Zr", 0.3981, 0.515, 0.8595], ["O", 0.6734, 0.8258, 0.9612], ["O", 0.6546, 0.8846, 0.866], ["O", 0.2581, 0.083, 0.9024], ["O", 0.1972, 0.1479, 0.8097], ["O", 0.394, 0.7919, 0.8425], ["Zr", 0.1533, 0.1547, 0.7508], ["O", 0.2412, 0.4692, 0.8259], ["O", 0.8599, 0.563, 0.7887], ["N", 0.7744, 0.5222, 0.9158]]}, "structure_after_r2scan": {"lattice_angstrom": [[9.228, 5.328, 0.0], [-9.228, 5.328, 0.0], [0.0, 0.0, 44.069]], "sites_fractional": [["Si", 0.0021, 0.4978, 0.6222], ["Si", 0.1677, 0.8338, 0.6224], ["Si", 0.9997, 0.9988, 0.6208], ["Si", 0.1685, 0.3356, 0.6217], ["Si", 0.3318, 0.6672, 0.621], ["Si", 0.3392, 0.1672, 0.6211], ["Si", 0.5025, 0.5013, 0.623], ["Si", 0.6646, 0.8303, 0.6214], ["Si", 0.5041, 0.0052, 0.6242], ["Si", 0.6681, 0.3357, 0.6221], ["Si", 0.8405, 0.6707, 0.6213], ["Si", 0.8365, 0.1674, 0.6227], ["C", 0.1656, 0.6669, 0.6077], ["C", 0.3357, 0.9997, 0.6083], ["C", 0.17, 0.1681, 0.6083], ["C", 0.3352, 0.5008, 0.6078], ["C", 0.5001, 0.8356, 0.6082], ["C", 0.5021, 0.3348, 0.6076], ["C", 0.67, 0.6671, 0.6078], ["C", 0.8326, 0.9989, 0.6079], ["C", 0.6704, 0.17, 0.6085], ["C", 0.8357, 0.5006, 0.6083], ["C", 0.0035, 0.8355, 0.6071], ["C", 0.0016, 0.3322, 0.6075], ["Si", 0.1661, 0.6667, 0.5649], ["Si", 0.334, 0.9995, 0.5651], ["Si", 0.1675, 0.1671, 0.5649], ["Si", 0.3337, 0.4999, 0.5649], ["Si", 0.4999, 0.8342, 0.5651], ["Si", 0.5004, 0.3337, 0.5648], ["Si", 0.6671, 0.6666, 0.5649], ["Si", 0.8328, 0.9996, 0.5649], ["Si", 0.6673, 0.1672, 0.5653], ["Si", 0.8336, 0.4997, 0.565], ["Si", 0.0005, 0.8335, 0.5645], ["Si", 0.0, 0.3329, 0.5648], ["C", 0.1667, 0.5, 0.5506], ["C", 0.3333, 0.8333, 0.5506], ["C", 0.1667, 1.0, 0.5506], ["C", 0.3333, 0.3333, 0.5506], ["C", 0.5, 0.6667, 0.5506], ["C", 0.5, 0.1667, 0.5506], ["C", 0.6667, 0.5, 0.5506], ["C", 0.8333, 0.8333, 0.5506], ["C", 0.6667, 1.0, 0.5506], ["C", 0.8333, 0.3333, 0.5506], ["C", 0.0, 0.6667, 0.5506], ["C", 0.0, 0.1667, 0.5506], ["Si", 0.1667, 0.5, 0.5076], ["Si", 0.3333, 0.8333, 0.5076], ["Si", 0.1667, 1.0, 0.5076], ["Si", 0.3333, 0.3333, 0.5076], ["Si", 0.5, 0.6667, 0.5076], ["Si", 0.5, 0.1667, 0.5076], ["Si", 0.6667, 0.5, 0.5076], ["Si", 0.8333, 0.8333, 0.5076], ["Si", 0.6667, 1.0, 0.5076], ["Si", 0.8333, 0.3333, 0.5076], ["Si", 0.0, 0.6667, 0.5076], ["Si", 0.0, 0.1667, 0.5076], ["C", 0.1667, 0.6667, 0.4933], ["C", 0.3333, 0.0, 0.4933], ["C", 0.1667, 0.1667, 0.4933], ["C", 0.3333, 0.5, 0.4933], ["C", 0.5, 0.8333, 0.4933], ["C", 0.5, 0.3333, 0.4933], ["C", 0.6667, 0.6667, 0.4933], ["C", 0.8333, 0.0, 0.4933], ["C", 0.6667, 0.1667, 0.4933], ["C", 0.8333, 0.5, 0.4933], ["C", 0.0, 0.8333, 0.4933], ["C", 0.0, 0.3333, 0.4933], ["Si", 0.1667, 0.6667, 0.4504], ["Si", 0.3333, 0.0, 0.4504], ["Si", 0.1667, 0.1667, 0.4504], ["Si", 0.3333, 0.5, 0.4504], ["Si", 0.5, 0.8333, 0.4504], ["Si", 0.5, 0.3333, 0.4504], ["Si", 0.6667, 0.6667, 0.4504], ["Si", 0.8333, 0.0, 0.4504], ["Si", 0.6667, 0.1667, 0.4504], ["Si", 0.8333, 0.5, 0.4504], ["Si", 0.0, 0.8333, 0.4504], ["Si", 0.0, 0.3333, 0.4504], ["C", 1.0, 0.5, 0.4363], ["C", 0.1667, 0.8333, 0.4363], ["C", 0.0, 0.0, 0.4363], ["C", 0.1667, 0.3333, 0.4363], ["C", 0.3333, 0.6667, 0.4363], ["C", 0.3333, 0.1667, 0.4363], ["C", 0.5, 0.5, 0.4363], ["C", 0.6667, 0.8333, 0.4363], ["C", 0.5, 1.0, 0.4363], ["C", 0.6667, 0.3333, 0.4363], ["C", 0.8333, 0.6667, 0.4363], ["C", 0.8333, 0.1667, 0.4363], ["Si", 1.0, 0.5, 0.3933], ["Si", 0.1667, 0.8333, 0.3933], ["Si", 0.0, 0.0, 0.3933], ["Si", 0.1667, 0.3333, 0.3933], ["Si", 0.3333, 0.6667, 0.3933], ["Si", 0.3333, 0.1667, 0.3933], ["Si", 0.5, 0.5, 0.3933], ["Si", 0.6667, 0.8333, 0.3933], ["Si", 0.5, 1.0, 0.3933], ["Si", 0.6667, 0.3333, 0.3933], ["Si", 0.8333, 0.6667, 0.3933], ["Si", 0.8333, 0.1667, 0.3933], ["C", 0.1667, 0.6667, 0.379], ["C", 0.3333, 0.0, 0.379], ["C", 0.1667, 0.1667, 0.379], ["C", 0.3333, 0.5, 0.379], ["C", 0.5, 0.8333, 0.379], ["C", 0.5, 0.3333, 0.379], ["C", 0.6667, 0.6667, 0.379], ["C", 0.8333, 0.0, 0.379], ["C", 0.6667, 0.1667, 0.379], ["C", 0.8333, 0.5, 0.379], ["C", 0.0, 0.8333, 0.379], ["C", 0.0, 0.3333, 0.379], ["H", 0.1667, 0.6667, 0.3547], ["H", 0.3333, 0.0, 0.3547], ["H", 0.1667, 0.1667, 0.3547], ["H", 0.3333, 0.5, 0.3547], ["H", 0.5, 0.8333, 0.3547], ["H", 0.5, 0.3333, 0.3547], ["H", 0.6667, 0.6667, 0.3547], ["H", 0.8333, 0.0, 0.3547], ["H", 0.6667, 0.1667, 0.3547], ["H", 0.8333, 0.5, 0.3547], ["H", 0.0, 0.8333, 0.3547], ["H", 0.0, 0.3333, 0.3547], ["Si", 0.996, 0.4981, 0.9999], ["Si", 0.1626, 0.8319, 0.0014], ["Si", 0.9984, 0.0017, 0.9988], ["Si", 0.1681, 0.334, 0.9986], ["Si", 0.3307, 0.6665, 0.9995], ["Si", 0.3305, 0.1611, 0.9993], ["Si", 0.4983, 0.4988, 0.0001], ["Si", 0.665, 0.8304, 0.999], ["Si", 0.4955, 0.9983, 0.9987], ["Si", 0.6632, 0.3299, 0.0002], ["Si", 0.8305, 0.668, 0.0025], ["Si", 0.8299, 0.1655, 1.0], ["C", 0.1639, 0.6653, 0.0143], ["C", 0.3308, 0.9973, 0.0145], ["C", 0.1665, 0.1666, 0.0136], ["C", 0.3326, 0.5007, 0.0138], ["C", 0.4991, 0.8329, 0.0127], ["C", 0.4963, 0.3303, 0.0134], ["C", 0.6634, 0.6657, 0.0149], ["C", 0.8306, 0.9987, 0.0135], ["C", 0.6631, 0.1636, 0.0141], ["C", 0.8301, 0.499, 0.0144], ["C", 0.9982, 0.8351, 0.0146], ["C", 0.9988, 0.3319, 0.0134], ["Si", 0.1661, 0.6662, 0.0571], ["Si", 0.3331, 0.9997, 0.0572], ["Si", 0.1667, 0.1668, 0.0567], ["Si", 0.3331, 0.5, 0.0568], ["Si", 0.5001, 0.8334, 0.0565], ["Si", 0.4989, 0.3324, 0.0567], ["Si", 0.6657, 0.6666, 0.0574], ["Si", 0.8328, 0.9996, 0.0567], ["Si", 0.6657, 0.1655, 0.0569], ["Si", 0.8328, 0.4995, 0.0572], ["Si", 1.0, 0.8343, 0.0574], ["Si", 0.0, 0.333, 0.0567], ["C", 0.1667, 0.5, 0.0713], ["C", 0.3333, 0.8333, 0.0713], ["C", 0.1667, 1.0, 0.0713], ["C", 0.3333, 0.3333, 0.0713], ["C", 0.5, 0.6667, 0.0713], ["C", 0.5, 0.1667, 0.0713], ["C", 0.6667, 0.5, 0.0713], ["C", 0.8333, 0.8333, 0.0713], ["C", 0.6667, 1.0, 0.0713], ["C", 0.8333, 0.3333, 0.0713], ["C", 0.0, 0.6667, 0.0713], ["C", 0.0, 0.1667, 0.0713], ["Si", 0.1667, 0.5, 0.1143], ["Si", 0.3333, 0.8333, 0.1143], ["Si", 0.1667, 1.0, 0.1143], ["Si", 0.3333, 0.3333, 0.1143], ["Si", 0.5, 0.6667, 0.1143], ["Si", 0.5, 0.1667, 0.1143], ["Si", 0.6667, 0.5, 0.1143], ["Si", 0.8333, 0.8333, 0.1143], ["Si", 0.6667, 1.0, 0.1143], ["Si", 0.8333, 0.3333, 0.1143], ["Si", 0.0, 0.6667, 0.1143], ["Si", 0.0, 0.1667, 0.1143], ["C", 0.1667, 0.6667, 0.1286], ["C", 0.3333, 0.0, 0.1286], ["C", 0.1667, 0.1667, 0.1286], ["C", 0.3333, 0.5, 0.1286], ["C", 0.5, 0.8333, 0.1286], ["C", 0.5, 0.3333, 0.1286], ["C", 0.6667, 0.6667, 0.1286], ["C", 0.8333, 0.0, 0.1286], ["C", 0.6667, 0.1667, 0.1286], ["C", 0.8333, 0.5, 0.1286], ["C", 0.0, 0.8333, 0.1286], ["C", 0.0, 0.3333, 0.1286], ["Si", 0.1667, 0.6667, 0.1714], ["Si", 0.3333, 0.0, 0.1714], ["Si", 0.1667, 0.1667, 0.1714], ["Si", 0.3333, 0.5, 0.1714], ["Si", 0.5, 0.8333, 0.1714], ["Si", 0.5, 0.3333, 0.1714], ["Si", 0.6667, 0.6667, 0.1714], ["Si", 0.8333, 0.0, 0.1714], ["Si", 0.6667, 0.1667, 0.1714], ["Si", 0.8333, 0.5, 0.1714], ["Si", 0.0, 0.8333, 0.1714], ["Si", 0.0, 0.3333, 0.1714], ["C", 1.0, 0.5, 0.1856], ["C", 0.1667, 0.8333, 0.1856], ["C", 0.0, 0.0, 0.1856], ["C", 0.1667, 0.3333, 0.1856], ["C", 0.3333, 0.6667, 0.1856], ["C", 0.3333, 0.1667, 0.1856], ["C", 0.5, 0.5, 0.1856], ["C", 0.6667, 0.8333, 0.1856], ["C", 0.5, 1.0, 0.1856], ["C", 0.6667, 0.3333, 0.1856], ["C", 0.8333, 0.6667, 0.1856], ["C", 0.8333, 0.1667, 0.1856], ["Si", 1.0, 0.5, 0.2285], ["Si", 0.1667, 0.8333, 0.2285], ["Si", 0.0, 0.0, 0.2285], ["Si", 0.1667, 0.3333, 0.2285], ["Si", 0.3333, 0.6667, 0.2285], ["Si", 0.3333, 0.1667, 0.2285], ["Si", 0.5, 0.5, 0.2285], ["Si", 0.6667, 0.8333, 0.2285], ["Si", 0.5, 1.0, 0.2285], ["Si", 0.6667, 0.3333, 0.2285], ["Si", 0.8333, 0.6667, 0.2285], ["Si", 0.8333, 0.1667, 0.2285], ["C", 0.1667, 0.6667, 0.2429], ["C", 0.3333, 0.0, 0.2429], ["C", 0.1667, 0.1667, 0.2429], ["C", 0.3333, 0.5, 0.2429], ["C", 0.5, 0.8333, 0.2429], ["C", 0.5, 0.3333, 0.2429], ["C", 0.6667, 0.6667, 0.2429], ["C", 0.8333, 0.0, 0.2429], ["C", 0.6667, 0.1667, 0.2429], ["C", 0.8333, 0.5, 0.2429], ["C", 0.0, 0.8333, 0.2429], ["C", 0.0, 0.3333, 0.2429], ["H", 0.1667, 0.6667, 0.2671], ["H", 0.3333, 0.0, 0.2671], ["H", 0.1667, 0.1667, 0.2671], ["H", 0.3333, 0.5, 0.2671], ["H", 0.5, 0.8333, 0.2671], ["H", 0.5, 0.3333, 0.2671], ["H", 0.6667, 0.6667, 0.2671], ["H", 0.8333, 0.0, 0.2671], ["H", 0.6667, 0.1667, 0.2671], ["H", 0.8333, 0.5, 0.2671], ["H", 0.0, 0.8333, 0.2671], ["H", 0.0, 0.3333, 0.2671], ["O", 0.8379, 0.158, 0.66], ["O", 0.5497, 0.5369, 0.8932], ["O", 0.6481, 0.6269, 0.7728], ["Zr", 0.6765, 0.9924, 0.685], ["O", 0.2343, 0.2848, 0.8682], ["O", 0.8567, 0.6757, 0.6588], ["O", 0.9648, 0.9408, 0.7695], ["O", 0.1518, 0.8281, 0.9636], ["O", 0.8702, 0.6968, 0.7236], ["O", 0.3946, 0.7152, 0.7773], ["O", 0.5484, 0.3438, 0.7848], ["Zr", 0.0856, 0.7898, 0.7012], ["O", 0.7598, 0.2571, 0.7809], ["N", 0.5132, 0.5099, 0.6619], ["Zr", 0.2268, 0.6868, 0.8706], ["O", 0.6183, 0.2348, 0.8939], ["Zr", 0.9146, 0.4066, 0.8141], ["Zr", 0.2336, 0.1041, 0.8554], ["O", 0.3478, 0.1696, 0.6593], ["O", 0.3011, 0.3544, 0.7627], ["O", 0.262, 0.5239, 0.717], ["O", 0.8944, 0.3117, 0.7237], ["Zr", 0.5757, 0.0264, 0.8737], ["O", 0.0069, 0.9708, 0.8541], ["Zr", 0.694, 0.541, 0.6854], ["Zr", 0.0683, 0.4131, 0.6949], ["N", 0.6651, 0.3875, 0.7208], ["O", 0.6262, 0.0494, 0.8274], ["O", 0.9512, 0.2331, 0.834], ["Zr", 0.1732, 0.5013, 0.9366], ["N", 0.9911, 0.4979, 0.9604], ["O", 0.7218, 0.3579, 0.8348], ["Zr", 0.2458, 0.5023, 0.7771], ["O", 0.0454, 0.517, 0.8499], ["O", 0.6639, 0.3187, 0.9636], ["Zr", 0.867, 0.4768, 0.7445], ["O", 0.4415, 0.0213, 0.7776], ["O", 0.7877, 0.8896, 0.8179], ["Zr", 0.9785, 0.067, 0.8116], ["O", 0.0086, 0.1505, 0.9058], ["Zr", 0.9692, 0.6478, 0.9371], ["O", 0.4083, 0.0831, 0.846], ["Zr", 0.7717, 0.2895, 0.9302], ["O", 0.5718, 0.6531, 0.8306], ["Zr", 0.1649, 0.163, 0.9353], ["O", 0.799, 0.818, 0.9084], ["Zr", 0.5413, 0.168, 0.808], ["O", 0.0495, 0.4806, 0.7767], ["O", 0.1635, 0.8351, 0.6596], ["Zr", 0.6609, 0.4278, 0.876], ["O", 0.3169, 0.6628, 0.9623], ["O", 0.8101, 0.9825, 0.7209], ["Zr", 0.3129, 0.9488, 0.9324], ["O", 0.5114, 0.5071, 0.963], ["O", 0.7899, 0.6251, 0.8505], ["Zr", 0.6604, 0.6238, 0.9328], ["O", 0.0311, 0.5813, 0.715], ["O", 0.3234, 0.6584, 0.6579], ["O", 0.6594, 0.9307, 0.7708], ["O", 0.5854, 0.5987, 0.7178], ["Zr", 0.5195, 0.1863, 0.692], ["Zr", 0.7879, 0.8107, 0.861], ["Zr", 0.7994, 0.1333, 0.7516], ["O", 0.318, 0.1382, 0.9617], ["O", 0.6588, 0.3452, 0.6603], ["O", 0.0056, 0.0024, 0.6579], ["O", 0.0054, 0.4837, 0.6589], ["O", 0.3654, 0.2224, 0.7194], ["O", 0.267, 0.854, 0.7242], ["Zr", 0.566, 0.8379, 0.8141], ["O", 0.9706, 0.381, 0.9077], ["Zr", 0.8243, 0.9974, 0.9328], ["O", 0.0993, 0.2314, 0.7152], ["Zr", 0.0592, 0.3249, 0.8737], ["N", 0.5232, 0.0315, 0.6632], ["O", 0.6073, 0.0853, 0.7221], ["Zr", 0.1677, 0.1494, 0.6815], ["N", 0.2558, 0.5293, 0.8894], ["O", 0.4757, 0.9938, 0.9615], ["O", 0.8206, 0.1613, 0.9623], ["O", 0.7264, 0.0889, 0.9084], ["Zr", 0.6717, 0.5312, 0.8103], ["Zr", 0.4373, 0.6266, 0.6889], ["O", 0.498, 0.3865, 0.8427], ["O", 0.1083, 0.9897, 0.7147], ["Zr", 0.4383, 0.882, 0.7461], ["Zr", 0.7839, 0.8063, 0.7462], ["O", 0.141, 0.7309, 0.909], ["O", 0.1644, 0.3296, 0.6599], ["N", 0.9993, 0.0154, 0.9596], ["O", 0.3984, 0.8948, 0.8967], ["O", 0.8326, 0.68, 0.9651], ["O", 0.997, 0.19, 0.7729], ["O", 0.6491, 0.8233, 0.659], ["O", 0.5216, 0.813, 0.7121], ["N", 0.1803, 0.3424, 0.9591], ["Zr", 0.5063, 0.4114, 0.7451], ["Zr", 0.3996, 0.502, 0.8561], ["O", 0.6749, 0.8245, 0.9611], ["O", 0.6416, 0.8778, 0.8661], ["O", 0.2432, 0.0589, 0.9037], ["O", 0.1873, 0.1206, 0.8099], ["O", 0.3812, 0.7713, 0.8403], ["Zr", 0.144, 0.1387, 0.7498], ["O", 0.2635, 0.4698, 0.8202], ["O", 0.8539, 0.5449, 0.7889], ["N", 0.7778, 0.5178, 0.9153]]}, "definitions": "The barrier for holes is the channel's valence edge less the insulator's, and that for electrons is the insulator's conduction edge less the channel's. By our own rule, the glass's valence edge passes over one filled level for every 20 anions, which in oxides usually puts it 0.2 to 0.7 eV under the highest, and with nitrogen can put it further. Its conduction edge passes over up to as many empty levels that are spread over fewer than ten atoms.", "notes_on_the_results": {"known_limit": "Against 12 measured cases on GaN and SiC, ten of this method's conduction edges were within about 0.8 eV, as often high as low. MgO's was about 3 eV too low, and that of an oxide of Al and Ti 1.5 eV too high. So a change in the barrier for electrons between insulators was no better than predicting none. "}, "run_times": ["r²SCAN and HSE06 on the channel's crystal (8 atoms): 8 s on 16 vCPUs (Intel Xeon).", "melt, quench and vibrations of the glass with PET-MAD, 6 runs (99 atoms): 1,173 to 2,043 s each on 4 vCPUs (AMD EPYC, Intel Xeon).", "r²SCAN relaxation of the glass in the DFT code, 6 runs (99 atoms): 108 to 392 s each on 16 vCPUs (AMD EPYC).", "levels of the glass in the DFT code, once with HSE06 and twice with dielectric-dependent PBE0, 6 runs (99 atoms): 217 to 528 s each on 16 vCPUs (AMD EPYC, Intel Xeon).", "melt and quench of the insulator on the channel with PET-MAD, 10 runs (275 atoms): 702 to 2,005 s each on 16 vCPUs (AMD EPYC, Intel Xeon).", "r²SCAN relaxation of the stack in the DFT code, 10 runs (371 atoms): 228 to 626 s each on 16 vCPUs (AMD EPYC, Intel Xeon)."]}